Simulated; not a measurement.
{"formula": "Sm3Ga5O12", "space_group": "Ia-3d", "property": "band gap", "method": {"name": "HSE06, without phonons or spin–orbit coupling", "program": "our DFT code", "known_error": "In our tests on crystals other than halides to which it gave 4 to 6 eV, HSE06 missed 14 measured band gaps by 0.4 eV on average, nearly always too narrow, and 28 edges of absorption by as much, either way."}, "notes": ["Real 4f levels can lie within the gap, and absorb light below it.", "The remaining notes are on the crystal's structure and ground state.", "Sm is calculated as trivalent, with its 4f electrons held in the core, so their moment and levels are left out. Its PAW file is pslibrary's, regenerated with an added f projector that was set by agreement with VASP.", "Sm's empty 4f level may really lie below the conduction band, and narrow the gap."], "values": {"band_gap_eV": 5.11, "gap_type": "direct", "valence_top_at": "Γ", "conduction_bottom_at": "Γ", "least_direct_gap_eV": 5.11}, "structure": {"cell": {"a": 12.428}, "sites": [["Sm", "24c", 0.125, 0, 0.25], ["Ga", "16a", 0, 0, 0], ["Ga", "24d", 0.375, 0, 0.25], ["O", "96h", 0.0293, 0.0533, 0.6489]], "relaxed_in": "r²SCAN", "starting_structure": "a calculated one from the Materials Project"}, "ground_state": {"method": "r²SCAN", "program": "our DFT code", "energy_above_hull_meV_per_atom": 0, "band_gap_eV": 4.02, "magnetic_order_without_4f_moments": "none"}, "run_times": {"this_property": ["Our DFT code, HSE06 single point (80 atoms, 2×2×2 k-mesh): 4.9 min on 32 vCPUs (Intel Xeon)."]}}